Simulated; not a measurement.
{"formula": "Ca2Ni4GaP3", "space_group": "P-4m2", "property": "optical response and colour of a metal", "method": {"name": "r²SCAN", "program": "dft", "known_error": "In our tests on 21 metals, its reflectance near 633 nm missed the measured one by 4 percentage points in the median, but by 19 to 28 in copper, TiN and AuAl₂, and in an earlier test by 38 in VN."}, "notes": ["The spectrum is that of independent particles, without local fields or spin–orbit coupling. The free electrons' damping isn't calculated, but taken as 0.1 eV. The transitions between bands are smeared by 0.1 eV, and their lifetimes, which would smooth peaks and dips, are left out.", "A reflectance is a flat surface's at normal incidence, and the colour is that of its mirror reflection in daylight. They and ε are means over polarisations. The film is free-standing and has that mean ε, and the sunlight is AM1.5G. The sphere is far smaller than the wavelength, and a value for a range is a mean over photon energy.", "The lowest plasmon is taken as the first energy at which ε₁ rises through zero with an ε₂ under 2, or under 5 if that zero is sharp. The strongest peak of energy loss can lie far higher. Over 8 eV ε₁ often grazes zero, so the plasmon can be many eV wide, and another zero could have counted. Its energy hasn't been tested against measurement."], "structure": {"cell": {"a": 3.912, "c": 9.51}, "sites": [["Ca", "2g", 0, 0.5, 0.2448], ["Ni", "1a", 0, 0, 0], ["Ni", "1b", 0.5, 0.5, 0], ["Ni", "2g", 0, 0.5, 0.6345], ["Ga", "1c", 0.5, 0.5, 0.5], ["P", "1d", 0, 0, 0.5], ["P", "2g", 0, 0.5, 0.8719]], "relaxed_in": "r²SCAN", "starting_structure": "a calculated one from the Alexandria database"}, "values": {"unscreened_plasma_energy_of_free_electrons_eV": 4.61, "least_unscreened_plasma_energy_over_polarisations_eV": 4.25, "polarisation_of_plasmon_and_onset": "across c", "lowest_plasmon_eV": 17.09, "interband_onset_eV": null, "reflectance_percent": {"450 nm": 36, "550 nm": 48, "633 nm": 53, "650 nm": 55}, "permittivity_at_633_nm": {"ε1": -3.5, "ε2": 10}, "interband_ε2": {"0.5 eV": 46, "0.75 eV": 30, "1 eV": 25, "1.25 eV": 18, "1.5 eV": 14, "2 eV": 9.9, "3 eV": 6.4, "5 eV": 8.4}, "plasmonic_quality_−ε1/ε2_at_633_nm": 0.34, "colour_CIELAB": {"L*": 74, "a*": -1, "b*": 12, "C*": 12}, "sunlight_absorbed_by_an_opaque_piece_percent": 42, "daylight_through_a_10_nm_film_percent": 41, "width_of_hyperbolic_range_eV": 0.0, "absorption_of_a_small_sphere_in_water_um2_per_um3": {"400 to 700 nm": 28, "700 to 1350 nm": 7.3}, "mean_interband_ε2_from_800_to_2500_nm": 25}, "ground_state": {"method": "r²SCAN", "program": "dft", "energy_above_hull_meV_per_atom": 42, "magnetic_order": "none"}, "notes_on_the_results": {"notes": ["The free electrons' plasma energy is 4.61 eV (4.8 across c and 4.3 along c). The plasmon is given for light polarised across c, where the crystal conducts best. That polarisation's ε₁ first rises through zero at 2.18 eV, but with an ε₂ of 11 that is too damped to count as a plasmon. The lowest zero that is sharp, or has little loss, is the plasmon at 17.09 eV.", "Up to 8 eV, the mean ε₂ of the transitions between bands has a local peak of 8.4 at 5.0 eV. For light polarised across c, the ε₂ of the transitions between bands is already over 1 at 0.3 eV, the lowest energy that is looked at, so no onset is given. A clear window, in which it stays under 1 just above the plasmon, is looked for only where the plasmon lies under 5 eV.", "At 633 nm, depending on the polarisation, it reflects 49% across c and 59% along c, a contrast of 10 points.", "The absorption of a small sphere of it in water has no strong, clear peak between 0.5 and 5 eV. The sphere's plasmon needs ε₁ near −3.5 and a small ε₂.", "From 5.12 eV to 5.70 eV, ε₁ is negative for one polarisation and positive for another, and that is the widest of several such stretches. But to count as hyperbolic it has to be larger in size than ε₂ in both, and no such range is 0.05 eV wide. Within that stretch it comes nearest at 5.40 eV, where ε is 1.9 + 7.8i across c and −0.46 + 6.8i along c."]}, "run_times": {"this_property": ["r²SCAN single point with independent-particle optics (10 atoms, 384 k-points, 192-point k-mesh for the optics, 138 bands, k·p interpolation between the k-points): 75 s on 4 vCPUs (AMD EPYC)."]}}